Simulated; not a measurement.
{"material": "amorphous Fe₅₆B₂₄Ta₂₀", "nominal_atomic_percent": {"B": 24.0, "Fe": 56.0, "Ta": 20.0}, "how_its_cells_were_made": "The learned potential PET-OMat-S 1.0 cooled 4 melts of about 100 atoms (starting temperature 3400 to 4000 K) at 95 to 110 K/ps, with its pressure corrected to DFT's, to 45% of their starting temperature, and then to 300 K in a few ps. VASP, in r²SCAN at one k-point, with collinear spin from a ferromagnetic start, then relaxed each glass's atoms and volume at 0 K. So fast a quench leaves more disorder than a real glass has, and the composition may really crystallise or unmix.", "cell": "Number 1 of 4. One cell's values scatter about the glass's.", "atoms_in_the_cell": {"B": 24, "Fe": 56, "Ta": 20}, "structure": {"method": "A learned potential's quench, relaxed in r²SCAN by VASP.", "cubic_cell_side_angstrom": 10.463, "positions_angstrom": {"B": [[5.96, 2.75, 9.34], [1.56, 5.6, 2.68], [3.14, 4.52, 9.78], [7.73, 2.98, 4.75], [5.9, 0.59, 2.97], [7.18, 0.29, 7.53], [6.16, 2.23, 2.33], [3.61, 1.95, 4.12], [1.73, 8.59, 0.76], [8.52, 8.64, 4.23], [0.55, 9.51, 1.79], [10.09, 8.7, 8.11], [5.94, 7.37, 2.37], [8.58, 4.6, 1.31], [2.23, 7.63, 3.95], [9.45, 4.61, 8.91], [2.45, 1.2, 2.81], [6.26, 9.75, 10.11], [6.57, 6.67, 9.25], [8.45, 3.58, 6.27], [8.17, 9.84, 0.06], [5.62, 8.23, 9.47], [5.95, 0.44, 6.15], [2.81, 7.02, 5.56]], "Fe": [[6.96, 0.37, 1.32], [4.78, 6.03, 5.83], [3.44, 2.86, 8.47], [8.02, 1.51, 3.2], [1.27, 7.85, 6.98], [2.59, 9.13, 5.44], [1.07, 4.0, 8.86], [7.2, 0.98, 9.37], [4.31, 10.41, 4.05], [2.97, 10.27, 7.66], [7.42, 9.5, 5.91], [8.95, 9.48, 2.28], [3.04, 4.93, 1.49], [9.64, 2.8, 9.96], [4.38, 7.79, 3.85], [0.63, 7.39, 2.29], [2.97, 7.28, 1.91], [9.83, 0.68, 0.67], [0.41, 0.86, 2.87], [5.4, 9.88, 8.04], [7.1, 8.09, 0.75], [3.51, 8.97, 9.96], [1.34, 9.21, 9.07], [10.24, 4.75, 6.79], [7.11, 4.53, 9.82], [0.34, 8.8, 4.17], [3.95, 3.51, 5.73], [10.03, 4.89, 3.02], [7.69, 3.05, 8.18], [7.42, 3.9, 2.95], [9.37, 0.31, 8.74], [9.9, 2.49, 7.5], [1.68, 2.69, 6.55], [9.77, 2.85, 1.96], [10.24, 6.57, 8.49], [4.26, 1.46, 2.07], [5.82, 5.68, 3.58], [7.49, 2.65, 0.7], [6.12, 7.41, 7.22], [8.52, 6.23, 10.22], [3.25, 5.63, 4.0], [5.05, 8.99, 5.78], [2.16, 0.16, 0.84], [6.66, 9.19, 3.44], [9.24, 0.03, 4.57], [4.65, 3.68, 3.3], [6.36, 4.07, 5.81], [6.75, 5.66, 1.38], [1.84, 0.89, 4.8], [5.64, 2.06, 7.38], [3.93, 1.11, 6.12], [6.95, 7.18, 4.97], [7.94, 1.51, 6.16], [5.86, 1.95, 4.57], [2.39, 9.47, 2.91], [8.5, 5.12, 4.88]], "Ta": [[4.72, 6.42, 0.22], [8.48, 6.82, 2.78], [1.35, 1.33, 8.97], [5.12, 4.81, 8.25], [0.72, 6.04, 4.85], [1.91, 2.66, 0.78], [2.1, 6.69, 9.74], [2.48, 5.21, 7.13], [7.83, 5.61, 7.46], [3.74, 7.7, 7.73], [1.9, 3.44, 3.47], [9.29, 7.64, 6.14], [4.92, 3.57, 0.7], [4.46, 0.98, 9.95], [9.93, 8.3, 0.08], [0.24, 5.19, 0.6], [7.82, 8.6, 8.59], [0.29, 10.45, 6.61], [4.82, 9.29, 1.58], [10.02, 2.69, 4.79]]}}, "density": {"method": "The volume that VASP's r²SCAN gave after the learned potential's quench.", "known_error": "Against 31 measured amorphous metals it was 3% high on average, and its root-mean-square error in a change was 9%.", "g_per_cm3": 10.2}}